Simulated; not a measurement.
{"formula": "C9H13NO5", "space_group": "P-1", "property": "effective masses", "method": {"name": "r²SCAN+rVV10 without spin–orbit coupling or phonons, as the bare bands' conductivity masses, averaged over each edge's carriers at 300 K", "program": "The DFT code and BoltzTraP2 26.3.1"}, "notes": ["A carrier's mass is the harmonic mean over directions.", "The distance to the next band is the least at one k-point, among the states within 0.1 eV of the edge.", "A density-of-states mass gives the effective density of states at 300 K, and can lie under the conductivity mass where a band isn't parabolic.", "Values are capped at 50 mₑ. A heavier mass is only rough, and the interpolation's noise can make it far too light.", "Coordinates of k are in the reciprocal axes of the conventional cell.", "The remaining notes are on the crystal's structure and ground state.", "In a crystal of molecules, the gap in r²SCAN+rVV10 was typically 35 to 45% narrower than by G₀W₀ in our tests."], "structure": {"cell": {"a": 6.296, "b": 7.586, "c": 11.56, "alpha": 97.83, "beta": 100.74, "gamma": 113.51}, "sites": [["C", "2i", -0.0034, 0.3703, 0.2815], ["C", "2i", 0.0198, 0.3228, 0.6459], ["C", "2i", 0.0878, 0.6369, 0.1686], ["C", "2i", 0.1287, 0.4736, 0.2028], ["C", "2i", 0.2035, 0.2693, 0.6038], ["C", "2i", 0.2321, 0.8017, 0.4352], ["C", "2i", 0.2596, 0.4117, 0.1358], ["C", "2i", 0.3183, 0.1051, 0.9603], ["C", "2i", 0.3611, 0.1783, 0.2427], ["H", "2i", 0.1643, 0.1175, 0.6093], ["H", "2i", 0.1744, 0.1392, 0.9174], ["H", "2i", 0.1949, 0.2814, 0.5102], ["H", "2i", 0.2359, 0.7836, 0.5274], ["H", "2i", 0.196, 0.0438, 0.2253], ["H", "2i", 0.2474, 0.9643, 0.9864], ["H", "2i", 0.2805, 0.9564, 0.4346], ["H", "2i", 0.3032, 0.4851, 0.0632], ["H", "2i", 0.3623, 0.7603, 0.4036], ["H", "2i", 0.3822, 0.3674, 0.6621], ["H", "2i", 0.3901, 0.274, 0.3291], ["H", "2i", 0.4325, 0.1045, 0.9005], ["H", "2i", 0.486, 0.8554, 0.7556], ["O", "2i", 0.0331, 0.2929, 0.7661], ["O", "2i", 0.0551, 0.8003, 0.7118], ["O", "2i", 0.0929, 0.5291, 0.6502], ["O", "2i", 0.1435, 0.7115, 0.0857], ["O", "2i", 0.4773, 0.2636, 0.0649], ["N", "2i", 0.3501, 0.2848, 0.1482]], "relaxed_in": "r²SCAN+rVV10", "starting_structure": "a measured one from the Crystallography Open Database"}, "values": {"electron_mass_mₑ": 13, "electron_masses_by_direction_mₑ": {"at 5° from b": 5.2, "at 14° from the normal to the ab plane": 27, "at 29° from the normal to the bc plane": "over 50"}, "electron_density_of_states_mass_mₑ": 9.1, "effective_density_of_conduction_states_at_300_K_per_cm3": 6.9e+20, "conduction_bottom_at": "zone-boundary point k = (−0.5, 0.5, 0.5)", "distance_to_the_next_conduction_band_eV": 0.08, "hole_mass_mₑ": 9.5, "hole_masses_by_direction_mₑ": {"at 3° from b": 4.1, "at 7° from c": 22, "at 4° from the normal to the bc plane": 38}, "hole_density_of_states_mass_mₑ": 7.2, "effective_density_of_valence_states_at_300_K_per_cm3": 4.8e+20, "valence_top_at": "zone-boundary point k = (0, 0.5, 0)", "distance_to_the_next_valence_band_eV": 0.07}, "ground_state": {"method": "r²SCAN+rVV10", "program": "dft", "energy_above_hull_meV_per_atom": 268, "magnetic_order": "none"}, "notes_on_the_results": {"notes": ["Electrons, whose edge lies at the zone-boundary point k = (−0.5, 0.5, 0.5): 5.25 mₑ at 5° from b, 27.2 at 14° from the normal to the ab plane and 83 at 29° from the normal to the bc plane, with a harmonic mean of 12.5. Their density-of-states mass, with all bands and valleys, is 9.07 mₑ. At the edge's own wavevector, the next band lies 0.28 eV higher. Among the states within 0.1 eV of the edge, that vertical distance falls to about 0.08 eV.", "The remaining notes are on the crystal's structure and ground state.", "Its volume ends 7% smaller than in the measured structure from which it began. The calculation leaves out thermal and zero-point expansion."], "on_the_method": {"known_error": "We have no test on crystals of molecules or on bands as narrow as its electrons' and holes', whose masses depend strongly on the functional, and whose real carriers often hop as small polarons."}}, "run_times": {"this_property": ["r²SCAN+rVV10 single point with band energies, 4 runs (56 atoms, 24 k-points): from 14 s (bands at 62 k-points) to 38 s (bands at 320 k-points) on 16 vCPUs, summing to 2.0 min.", "BoltzTraP2, band interpolation and Boltzmann transport (56 atoms, 4 bands, 317 irreducible k-points): 2 s on 4 vCPUs (Intel Xeon).", "Together these used 32 vCPU-minutes."]}}